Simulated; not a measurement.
{"formula": "PrFeSb3", "space_group": "Pbcm", "property": "Mössbauer parameters", "of": {"nucleus": "121Sb"}, "method": {"name": "r²SCAN", "program": "our DFT code", "known_error": "In our tests its isomer shifts missed 16 measured ones by 0.5 mm/s on average, and its quadrupole couplings missed 83 measured ones of various elements, three of them Sb's, by 10% in the median."}, "notes": ["The parameters are for atoms at rest. Velocities are for the γ ray of 37.13 keV. The coupling is eQVzz, for the ground level's tabulated quadrupole moment Q of −543 mb (Stone, IAEA, INDC(NDS)-0833, 2021). A site's number counts its element's sites in the structure's order.", "The hyperfine field rests on the calculated magnetic order, leaves out its orbital and dipolar parts, and isn't given as a value. At Sb in Pd₂MnSb it was 15% too large (Phys. Rev. C 13, OSTI 7362589).", "The isomer shift is against InSb, from the density at the nucleus by a straight line that is fitted to the measured shifts of 16 sites. In our tests that line put InSb itself at +0.47 mm/s, and not at zero. How well it ranks similar crystals hasn't been tested. Any hyperfine field from the 4f moments of Pr is left out.", "Spin–orbit coupling is left out, which can move the gradients at and beside Sb. In our tests it moved some heavy elements' by next to nothing, and Bi's in Bi₂Se₃ by over half.", "The gradients are those of the magnetic state, whose order, uneven filling of the orbitals or slight distortion can give a site a gradient or an asymmetry that the structure's symmetry forbids.", "The remaining notes are on the crystal's structure and ground state.", "Pr is calculated as trivalent, with its 4f electrons held in the core, so their moment and levels are left out. Its PAW file is pslibrary's, regenerated with an added f projector that was set by agreement with VASP.", "r²SCAN puts the magnetic metals Cr, Fe and Co too low in energy beside many of their compounds, so one that has been made can seem unstable, most of all where that element is among its competing phases.", "r²SCAN can give a metal moments that are too large, or that the real one lacks, and can choose the wrong order."], "caution": "The crystal's structure or ground state is in some doubt; see the notes after the results.", "structure": {"cell": {"a": 13.081, "b": 6.294, "c": 12.233}, "sites": [["Pr", "4c", 0.1982, 0.25, 0], ["Pr", "4d", 0.1907, 0.7198, 0.25], ["Fe", "8e", 0.4033, 0.5479, 0.6453], ["Sb", "4c", 0.47, 0.25, 0], ["Sb", "4c", 0.72, 0.25, 0], ["Sb", "4d", 0.2795, 0.2226, 0.25], ["Sb", "4d", 0.4354, 0.5893, 0.25], ["Sb", "8e", 0.0026, 0.5138, 0.6229]], "relaxed_in": "r²SCAN", "starting_structure": "a measured one from the Crystallography Open Database"}, "values": {"sites": {"Sb1": {"isomer_shift_mm_per_s": -0.99, "quadrupole_coupling_mm_per_s": -2.36, "Vzz_1e21_V_per_m2": 5.38, "asymmetry": 0.07, "Vzz_axis": "at 55° to its shortest bond (to Fe)", "contact_hyperfine_field_T": null}, "Sb2": {"isomer_shift_mm_per_s": 0.6, "quadrupole_coupling_mm_per_s": -7.37, "Vzz_1e21_V_per_m2": 16.8, "asymmetry": 0.47, "Vzz_axis": "along a", "contact_hyperfine_field_T": null}, "Sb3": {"isomer_shift_mm_per_s": 0.65, "quadrupole_coupling_mm_per_s": -9.6, "Vzz_1e21_V_per_m2": 21.9, "asymmetry": 0.37, "Vzz_axis": "at 87° to its shortest bond (to Fe)", "contact_hyperfine_field_T": null}, "Sb4": {"isomer_shift_mm_per_s": -0.61, "quadrupole_coupling_mm_per_s": 7.65, "Vzz_1e21_V_per_m2": -17.4, "asymmetry": 0.51, "Vzz_axis": "at 36° to its shortest bond (to Fe)", "contact_hyperfine_field_T": null}, "Sb5": {"isomer_shift_mm_per_s": -1.14, "quadrupole_coupling_mm_per_s": 16.05, "Vzz_1e21_V_per_m2": -36.6, "asymmetry": 0.06, "Vzz_axis": "along a", "contact_hyperfine_field_T": null}}, "mean_isomer_shift_mm_per_s": -0.44}, "ground_state": {"method": "r²SCAN", "program": "our DFT code", "energy_above_hull_meV_per_atom": 53, "magnetic_order_without_4f_moments": "antiferromagnetic"}, "notes_on_the_results": {"notes": ["At Sb1 the calculation gives a contact hyperfine field of size 48.8 T.", "At Sb2 the calculation gives a contact hyperfine field of size 4.9 T.", "At Sb3 the calculation gives a contact hyperfine field of size 3.9 T.", "At Sb4 the calculation gives a contact hyperfine field of size 8.3 T.", "At Sb5 the calculation gives a contact hyperfine field of size 0.7 T.", "By Löwdin's projections, Sb3's valence shell holds 1.62 s and 3.75 p electrons, of which the p orbital along the axis of Vzz holds 1.11 electrons, and the two across it 1.32 each on average; Sb4's valence shell holds 1.72 s and 3.45 p electrons, of which the p orbital along the axis of Vzz holds 1.26 electrons, and the two across it 1.09 each on average; Sb5's valence shell holds 1.67 s and 3.41 p electrons, of which the p orbital along the axis of Vzz holds 1.38 electrons, and the two across it 1.01 each on average. These counts move charge from anions to cations, so they compare only between sites with like neighbours, and to about 0.03 electron. In our tests such counts followed large changes of a gradient, but not always those of about 10%. In a few test crystals an s electron was worth about −19 mm/s of shift, and a p electron +1.", "The remaining notes are on the crystal's structure and ground state.", "Its volume ends 5% larger than in the measured structure from which it began, which is beyond the usual error."]}, "run_times": {"this_property": ["Our DFT code, r²SCAN single point with electric field gradients (80 atoms, 48 k-points, spin-polarised): 8.8 min on 32 vCPUs (Intel Xeon).", "Our DFT code, r²SCAN single point with electric field gradients (80 atoms, 30 k-points, spin-polarised): 35 min on 16 vCPUs (Intel Xeon).", "Our DFT code, r²SCAN single point (80 atoms, 48 k-points, spin-polarised): 14 min on 32 vCPUs (Intel Xeon).", "Together these used 22 vCPU-hours."]}}